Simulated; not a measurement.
{"formula": "ScRhIrSi2", "space_group": "I-4m2", "property": "vacancy", "of": {"defect": "Ir vacancy", "charge": 0}, "method": {"name": "r²SCAN supercell, relaxed in a fixed cell", "program": "dft", "known_error": "In 25 pure metals the vacancy's energy was 0.3 eV from the measured one on average and up to 1.1 eV off; no alloy or metallic compound was checked, and of magnetic compounds only two oxides, whose O vacancies were 0.3 and 0.9 eV too high."}, "notes": ["It is in a supercell of 60 atoms that repeats every 9.8 Å.", "In the compound the chemical potential of Ir is at most its element's, and wherever it is lower, the vacancy costs less by as much.", "The values leave out spin–orbit coupling."], "values": {"formation_energy_with_its_atom_put_in_its_element_eV": 2.53, "the_same_with_no_atom_moved_eV": 2.95, "element_as": "fcc Ir (space group Fm-3m)", "change_of_net_moment_muB": 0.0}, "structure": {"cell": {"a": 3.987, "c": 9.75}, "sites": [["Sc", "2a", 0, 0, 0], ["Rh", "2c", 0, 0.5, 0.25], ["Ir", "2d", 0, 0.5, 0.75], ["Si", "4e", 0, 0, 0.3803]], "relaxed_in": "r²SCAN", "starting_structure": "a calculated one from the Open Quantum Materials Database"}, "ground_state": {"method": "r²SCAN", "program": "dft", "energy_above_hull_meV_per_atom": 0, "magnetic_order": "none"}, "notes_on_the_results": {"notes": ["Relaxing moves the nearest atoms: 4 Si by 0.20 Å inwards; 4 Rh by 0.01 Å outwards.", "A learned potential (PET-OMat) gave DFT its first guess, and found no other low minimum by pushing the atoms around this vacancy."]}, "run_times": {"this_property": ["The learned potential PET-OMat, relaxations of a supercell with a vacancy (59 atoms, 1 defect position): 38 s on 16 vCPUs (AMD EPYC).", "r²SCAN relaxation in a fixed cell, 2 runs (18 k-points): 38 s (60 atoms, 4 steps) and 48 s (59 atoms, 5 steps) on 16 vCPUs (AMD EPYC).", "r²SCAN single point, 4 runs (59 atoms): from 25 s (18 k-points) to 2.9 min (175 k-points) on 16 vCPUs (AMD EPYC), summing to 5.4 min.", "r²SCAN single point, 2 runs (5 atoms): 15 s (216 k-points) and 84 s (2,100 k-points) on 4 vCPUs (Intel Xeon).", "Together these used 2.1 vCPU-hours.", "Its runs, timed or not, include those on the perfect crystal, but not any shared ones behind its element's energy."]}}